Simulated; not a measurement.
{"formula": "Ta6NbPd", "space_group": "Cmmm", "property": "orbital make-up of the electronic states", "method": {"name": "r²SCAN, with Löwdin's projections of the states", "program": "our DFT code", "known_error": "In our tests on 61 crystals, our DFT code and VASP agreed within 0.05 eV on a centre and 1 point on a share nine times in ten, but another choice of orbitals often changes a share by 10 to 60% of itself, and typically moves a centre by 0.1 eV, or by 0.3 for an early metal's d and 0.7 for a metal's p."}, "notes": ["Our DFT code projects the states on free atoms' orbitals, made orthogonal by Löwdin's method, and our own script averages over energy, so counts and shares are approximate.", "A shell's centre is the mean energy of the middle 80% of its filled states, over all its element's atoms, and its marks are the means around their 10% and 90% points. Its count includes its share of the bonds, so a formally empty shell has one too.", "Energies are from the Fermi level, and states are counted down to −12 eV, or −17 for Ta 5d and Nb 4d. A shell may have gaps between its marks, so its centre is a mean and needn't be a level. Weight in a distant band can pull a mark far out, and the centre too.", "Densities of states are of both spins, and are converged to about 5%, except beside narrow peaks and in dips. Those at the Fermi level are averaged over about 0.1 eV, so beside a steep edge they take in its tail.", "The rest of the states lies in shells that aren't named, such as most elements' outer s, or in no orbital, as between the atoms. Most metals' empty p shells aren't projected on, so their neighbours' counts and shares take in part of that weight.", "These states are calculated without spin–orbit coupling, which would split Ta 5d."], "values": {"filled_shells": {"Ta 5d": {"electrons_per_atom": 4.0, "centre_eV": -1.89, "lower_mark_eV": -4.2, "upper_mark_eV": -0.4}, "Nb 4d": {"electrons_per_atom": 4.4, "centre_eV": -1.81, "lower_mark_eV": -4.0, "upper_mark_eV": -0.4}, "Pd 4d": {"electrons_per_atom": 9.0, "centre_eV": -4.1, "lower_mark_eV": -4.9, "upper_mark_eV": -2.3}}, "states_at_the_fermi_level_per_eV_per_atom": 0.82, "mean_states_per_eV_per_atom_in_ranges_from_the_fermi_level": {"−1.5 to 0 eV": 1.25, "−0.3 to 0 eV": 1.1, "0 to 0.3 eV": 0.66, "0 to 1.5 eV": 0.66}, "shares_at_the_fermi_level_percent": {"Ta 5d": 68, "Nb 4d": 14, "Pd 4d": 4, "the rest": 14}, "states_at_the_fermi_level_per_eV_per_atom_of_its_element": {"Ta 5d": 0.74, "Nb 4d": 0.91, "Pd 4d": 0.27}}, "structure": {"cell": {"a": 6.536, "b": 9.338, "c": 4.584}, "sites": [["Ta", "4e", 0.25, 0.25, 0], ["Ta", "4h", 0.2419, 0, 0.5], ["Ta", "4j", 0, 0.2506, 0.5], ["Nb", "2a", 0, 0, 0], ["Pd", "2b", 0.5, 0, 0]], "relaxed_in": "r²SCAN", "starting_structure": "a calculated one from the Alexandria database"}, "ground_state": {"method": "r²SCAN", "program": "our DFT code", "energy_above_hull_meV_per_atom": 55, "magnetic_order": "none"}, "notes_on_the_results": {"notes": ["Within 1.5 eV of the Fermi level the density of states, per eV and atom and averaged over about 0.1 eV, is highest (1.44) at −0.45 eV. It stays above half of that from −1.98 to +0.08 eV, which reaches beyond those 1.5 eV. Within 1.5 eV of the Fermi level it is lowest (0.30) at +1.20 eV."]}, "run_times": {"this_property": ["Our DFT code, r²SCAN single point with density of states (8 atoms, 392 k-points, 2,016-point k-mesh for the density of states): 22 s on 16 vCPUs (AMD EPYC)."]}}